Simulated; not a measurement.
{"formula": "Sr5Cu2Ga", "space_group": "I4/mcm", "property": "relaxed structure and formation energy", "method": {"name": "r²SCAN", "program": "dft", "known_error": "On alloys and other crystals with few anions or none in our tests, it missed measured formation enthalpies by 0.05 eV per atom and volumes by 1.5% on average. Its competing phases and elements may have used any of our builds. Put on one zero, their energies agreed within 0.13 meV per atom in nine of ten, but about one magnetic run in fifty ended in another state."}, "notes": ["A learned potential took the relaxation's first steps, and DFT finished it. No distortion of lower symmetry was looked for, except any that an order of spins or orbitals brings, so the crystal may be unstable against one.", "The hull is built from a list of measured and predicted phases of these elements, in the same method. Most of those were relaxed by a learned potential and then loosely by DFT, which in a few left the potential's cell as it was.", "In our tests the cohesive energies of 22 transition metals missed by 0.4 eV per atom on average, and a compound carries its elements' errors in proportion.", "The states at the Fermi level are averaged over about 0.1 eV.", "A label such as Sr1 counts that element's sites, in the structure's order.", "The formation energy is relative to fcc Sr (ferromagnetic in r²SCAN, unlike the real metal; the moments lower that metal by about 8 meV per Sr atom), fcc Cu and α-Ga.", "Our list of phases has no other structure of this formula, so none was compared."], "caution": "Some of these results are doubtful; see the notes after them.", "structure": {"cell": {"a": 8.268, "c": 15.671}, "sites": [["Sr", "4c", 0, 0, 0], ["Sr", "16l", 0.1758, 0.6758, 0.1428], ["Cu", "8h", 0.3966, 0.8966, 0], ["Ga", "4a", 0, 0, 0.25]], "relaxed_in": "r²SCAN", "before_relaxation": {"source": "a guess, made by putting other elements into a known structure and scaling its cell", "space_group": "I4/mcm", "cell": {"a": 8.332, "c": 15.576}, "sites": [["Sr", "4c", 0, 0, 0], ["Sr", "16l", 0.1711, 0.6711, 0.1403], ["Cu", "8h", 0.3936, 0.8936, 0], ["Ga", "4a", 0, 0, 0.25]]}}, "values": {"formation_energy_eV_per_atom": -0.127, "energy_above_hull_meV_per_atom": 40, "cohesive_energy_eV_per_atom": 2.58, "band_gap_eV": 0.0, "states_at_fermi_level_per_eV_per_atom": 0.65, "unenhanced_sommerfeld_coefficient_mJ_per_K2_per_mol_of_atoms": 1.54, "density_g_per_cm3": 3.94, "volume_Å3_per_atom": 33.48, "magnetic_order": "ferromagnetic", "kind_of_order_is_decided_in_this_method": false, "net_moment_μB_per_formula_unit": 0.04, "dimensions_of_bonding": 3, "is_polar": false, "nearest_neighbours_Å": {"Cu–Cu": 2.42, "Sr–Cu": 3.27, "Sr–Ga": 3.48}, "neighbours": {"Sr1": "4 Cu at 3.39 Å, 8 Sr at 3.78 Å and 2 Ga at 3.92 Å", "Sr2": "3 Cu (2 at 3.27 and 1 at 3.42 Å), 2 Ga at 3.48 Å and 4 Sr (3 at 3.78 and 1 at 4.11 Å)", "Cu": "1 Cu at 2.42 Å and 8 Sr (4 at 3.27, 2 at 3.39 and 2 at 3.42 Å)", "Ga": "10 Sr (8 at 3.48 and 2 at 3.92 Å)"}, "lowest_mixture_of_other_formulas": [{"formula": "SrCu", "space_group": "P6_3/mmc", "share_of_atoms": 0.5, "formation_energy_eV_per_atom": -0.076, "structure_is_from": "the Materials Project"}, {"formula": "Sr8Ga7", "space_group": "P2_13", "share_of_atoms": 0.268, "formation_energy_eV_per_atom": -0.481, "structure_is_from": "the Materials Project"}, {"formula": "Sr", "share_of_atoms": 0.232}], "energy_above_that_mixture_meV_per_atom": 40}, "notes_on_the_results": {"notes": ["The magnetic order is undecided, since the lowest states are too close to rank with confidence. DFT often gives a metal weak moments that the real one lacks, so this one's may not be real."]}, "run_times": {"relaxation_and_ground_state": ["The learned potential PET-MAD, first guess at the structure, which DFT may not use (16 atoms): 13 s on 4 vCPUs (AMD EPYC).", "r²SCAN single point, 6 runs (16 atoms): from 29 s (75 k-points, light settings) to 2.2 min (75 k-points, spin-polarised, light settings) on 4 vCPUs (Intel Xeon), summing to 6.4 min.", "r²SCAN single point, 7 runs: from 15 s (16 atoms, 200 k-points) to 75 s (16 atoms, 200 k-points, spin-polarised) on 16 vCPUs (Intel Xeon), summing to 5.2 min.", "r²SCAN relaxation (16 atoms, 75 k-points, spin-polarised, 5 steps): 60 s on 16 vCPUs (Intel Xeon).", "r²SCAN single point with band energies (16 atoms, 200 k-points, bands at 61 k-points, spin-polarised): 93 s on 16 vCPUs (Intel Xeon).", "Together these used 2.5 vCPU-hours."]}}